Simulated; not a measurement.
{"material": "amorphous Al₂O₃", "defect": "Bi in place of Al", "method": "These results are calculated by density functional theory, in the hybrid HSE06 unless a key names another functional. The film is modelled by 6 periodic cells, with no surface, which were chosen from 8 for a low energy and a wide gap. First the learned potential PET-MAD-S 1.6 quenched them from the melt at about 60 K/ps, with springs to keep hot anions from pairing. r²SCAN then aged each by keeping whichever of over 100 local disturbances lowered it, and r²SCAN+rVV10 relaxed it to zero stress. Plain r²SCAN then relaxed its atoms once more. Each site is a random Al atom of a cell. The film only relaxes about the defect, and isn't melted or annealed with it, so an impurity that was there during growth may be bonded otherwise. Our plane-wave PAW DFT code relaxed each charge at fixed volume and spin, first in r²SCAN (500 eV) from distorted starts and from the neighbouring charges' structures, and then in HSE06 (450 eV) from the best of those, at the k-point (¼, ¼, ¼), with Γ too for the band edges. Spin–orbit coupling and zero-point motion are left out. Charged cells have Kumagai and Oba's correction, and vertical levels that of Gake et al., both in our own code, with the film's dielectric constants from perturbation theory in r²SCAN, at Γ in one to three of its cells.", "known_error": "In our tests, mostly on vacancies, H and main-group guests in oxides and nitrides, a site's thermodynamic level in HSE06 moved by 0.05 eV in VASP at the same structures (root mean square), by 0.2 in a cell four times as large, and by 0.2 with 60% more starts, which moved a mean of six sites by 0.1. Most hardly moved, and a few by 1 eV or more. Those starts moved HSE06's vertical levels by 0.4 eV, and formation energies in both HSE06 and r²SCAN by 0.2, apart from two sites in Si₃N₄. Where we compared them, HSE06's gaps of such cells lay from about 1.5 eV under measured ones (SiO₂ and AlN) to about 1 over (Nb₂O₅), so whether a level near an edge is in a real film's gap isn't settled.", "check_against_measurements": "In HSE06, eleven vertical levels in amorphous oxides were 0.9 eV from measured absorption, photoemission and detrapping energies (root mean square), which misses our bar of 0.6, though an absorption also has the attraction that these leave out. The error in a change was 1.2 eV, against 2.1 for predicting none. HSE06's thermodynamic levels in two silicate glasses failed against redox potentials in melts: under 80% of pairs were in order, and changes were worse than predicting none. A melt compensates each charge and these cells don't, and the errors follow the defect's charge, by about 1 eV for each unit.", "definitions": "A level is the Fermi level at which two relaxed charges are equal in energy, whatever barrier lies between them. A vertical level keeps the atoms of its first charge, and has no attraction between electron and hole. Each method's edges are its own highest filled and lowest empty levels of the same cell with nothing added. They can be tail states, and they and the film's own traps can lie on the miscoordinated atoms that a fast quench leaves. U is the level at which a charge gains an electron less that at which it loses one. It is given only at sites where every carrier is on or beside the defect, and the spin on the Bi changes in both steps with no bond between anions made or broken, so its mean needn't be the difference of the mean levels. A carrier counts as spread if under about half of it lies in a sphere of 15 atoms' volume. So small a cell can't hold a shallow, hydrogen-like state. A state with no unpaired electron is spin-restricted. Each method has its own state of each charge, which is the lowest that it found, except that one with a spread carrier has to be 0.7 eV lower to count, and one with a carrier trapped elsewhere 0.5 eV. Charges that weren't tried can be lower, as the film itself can trap further carriers. A bond is any contact within 0.45 Å of the covalent radii's sum that no third atom bridges at over 80°. Formation energies have the Fermi level at the method's own valence edge, and exchange atoms with rhombohedral Bi and fcc Al. They leave out what the glass itself gained, where undoing the defect shows a gain. If the Bi held all the change, its formal valence would be the charge plus 3. An atom's spin or share is that in its Voronoi cell.", "charges_tried": ["+2", "+1", "0", "−1"], "site": "4 of 6", "place_angstrom": [5.96, 4.3, 5.68], "bonds_of_the_Al_that_was_there_in_r2scan": "O at 1.70, O at 1.72, O at 1.80, O at 1.81 Å", "the_host_cells_atoms_by_number_of_bonds_in_r2scan": {"Al": {"4": 21, "5": 19, "6": 4}, "O": {"2": 3, "3": 55, "4": 8}}, "structure_before_relaxing_made_from_the_r2scan_host": {"lattice_angstrom": [[10.424, -0.027, -0.093], [-0.027, 10.313, 0.183], [-0.093, 0.183, 10.787]], "positions_angstrom": {"Al1": [9.85, 7.89, 7.23], "Al2": [8.38, 10.27, 3.46], "Al3": [8.18, 6.14, 5.24], "Al4": [0.93, 5.05, 7.98], "Al5": [5.69, 5.9, 3.45], "Al6": [1.79, 2.8, 6.66], "Al7": [2.08, 7.62, 9.2], "Al8": [0.08, 8.21, 1.06], "Al9": [9.79, 3.28, 1.02], "Al10": [8.71, 2.98, 4.95], "Al11": [10.12, 2.55, 9.22], "Al12": [8.47, 6.77, 2.45], "Al13": [10.08, 0.54, 0.66], "Al14": [3.24, 4.98, 10.33], "Al15": [7.33, 9.26, 1.21], "Al16": [2.07, 2.69, 1.3], "Al17": [3.7, 8.1, 3.71], "Al18": [0.57, 10.31, 8.27], "Al19": [4.55, 8.71, 7.82], "Al20": [1.11, 3.77, 4.0], "Al21": [7.0, 4.53, 1.14], "Al22": [7.27, 2.22, 7.83], "Al23": [0.56, 6.94, 4.16], "Al24": [3.09, 0.66, 7.78], "Al25": [1.94, 8.87, 6.0], "Al26": [5.42, 0.74, 9.89], "Al27": [2.8, 9.81, 0.2], "Al28": [8.32, 0.25, 6.35], "Al29": [4.83, 7.76, 10.85], "Al30": [5.78, 5.76, 9.36], "Al31": [1.36, 9.85, 2.83], "Al32": [8.49, 5.01, 8.98], "Al33": [4.83, 2.98, 2.82], "Al34": [7.58, 2.14, 2.01], "Al35": [8.29, 9.9, 9.42], "Al36": [4.92, 10.07, 2.38], "Al37": [0.58, 5.84, 0.12], "Al38": [6.44, 8.54, 5.09], "Al39": [7.16, 7.53, 7.83], "Al40": [3.32, 6.19, 6.44], "Al41": [2.79, 5.4, 2.52], "Al42": [4.75, 3.17, 8.2], "Al43": [2.83, 1.24, 3.98], "O44": [5.56, 4.17, 3.92], "O45": [1.97, 10.01, 4.57], "O46": [4.52, 1.31, 3.33], "O47": [7.72, 4.46, 5.35], "O48": [6.88, 5.97, 2.14], "O49": [10.33, 3.52, 5.09], "O50": [4.58, 10.24, 8.76], "O51": [5.96, 8.41, 6.79], "O52": [3.22, 9.2, 2.4], "O53": [8.24, 1.85, 3.64], "O54": [3.39, 2.39, 7.51], "O55": [9.81, 0.73, 9.14], "O56": [4.82, 5.53, 5.99], "O57": [9.09, 9.28, 0.43], "O58": [5.7, 8.5, 1.32], "O59": [8.51, 8.28, 8.72], "O60": [3.24, 8.37, 10.4], "O61": [0.69, 3.5, 2.28], "O62": [7.19, 5.14, 10.3], "O63": [3.4, 7.29, 7.88], "O64": [0.7, 7.7, 10.39], "O65": [2.95, 3.34, 10.73], "O66": [8.33, 1.98, 6.3], "O67": [3.35, 9.64, 6.79], "O68": [8.52, 3.22, 8.68], "O69": [0.81, 8.07, 2.81], "O70": [9.85, 5.92, 7.98], "O71": [3.28, 3.71, 2.51], "O72": [7.43, 0.41, 7.87], "O73": [9.67, 6.57, 1.18], "O74": [8.33, 7.39, 6.39], "O75": [7.07, 5.76, 8.03], "O76": [0.75, 3.31, 8.11], "O77": [4.43, 4.73, 8.86], "O78": [4.77, 5.8, 0.14], "O79": [2.07, 4.93, 6.65], "O80": [6.86, 10.19, 10.44], "O81": [9.73, 9.74, 6.96], "O82": [2.08, 0.24, 9.22], "O83": [9.32, 6.28, 3.92], "O84": [8.41, 3.87, 1.92], "O85": [2.13, 5.55, 0.95], "O86": [8.74, 1.76, 0.73], "O87": [8.11, 8.49, 2.66], "O88": [1.13, 9.77, 0.95], "O89": [5.97, 3.09, 6.9], "O90": [7.7, 9.79, 5.05], "O91": [1.84, 5.76, 9.33], "O92": [1.09, 8.53, 7.98], "O93": [2.3, 2.68, 4.87], "O94": [6.9, 0.36, 2.12], "O95": [0.58, 2.12, 0.19], "O96": [2.08, 1.26, 2.37], "O97": [9.89, 4.59, 10.34], "O98": [0.5, 7.74, 5.73], "O99": [5.18, 9.02, 3.98], "O100": [2.96, 7.53, 5.2], "O101": [1.43, 1.04, 6.93], "O102": [5.89, 2.27, 9.2], "O103": [5.72, 7.63, 9.23], "O104": [1.58, 5.5, 3.81], "O105": [10.02, 0.15, 2.51], "O106": [4.37, 0.39, 0.47], "O107": [6.69, 6.85, 4.54], "O108": [6.06, 3.04, 1.57], "O109": [4.11, 6.49, 2.99], "Bi110": [5.96, 4.3, 5.68]}}, "gap_in_hse06_ev": 5.44, "gap_in_r2scan_ev": 4.34, "levels": [{"charges": "+2/+1", "above_valence_edge_in_hse06_ev": 0.14, "below_conduction_edge_in_hse06_ev": 5.29, "above_valence_edge_in_r2scan_ev": -0.78, "notes_on_hse06": ["Here the spin changes on the atoms beside the Bi, and hardly on the Bi itself."]}, {"charges": "+1/0", "above_valence_edge_in_hse06_ev": 0.29, "below_conduction_edge_in_hse06_ev": 5.15, "above_valence_edge_in_r2scan_ev": -0.42, "notes_on_hse06": ["Here the spin changes on the atoms beside the Bi, and hardly on the Bi itself."]}, {"charges": "0/−1", "above_valence_edge_in_hse06_ev": 4.89, "below_conduction_edge_in_hse06_ev": 0.55, "above_valence_edge_in_r2scan_ev": 3.98}], "vertical_levels": [{"from_charge": "+2", "to_charge": "+1", "above_valence_edge_in_hse06_ev": 3.01, "below_conduction_edge_in_hse06_ev": 2.43}, {"from_charge": "+1", "to_charge": "0", "above_valence_edge_in_hse06_ev": 2.55, "below_conduction_edge_in_hse06_ev": 2.89}, {"from_charge": "0", "to_charge": "−1", "above_valence_edge_in_hse06_ev": 6.28, "below_conduction_edge_in_hse06_ev": -0.85, "notes_on_hse06": ["Here it lies within the conduction band."]}, {"from_charge": "−1", "to_charge": "0", "above_valence_edge_in_hse06_ev": 2.98, "below_conduction_edge_in_hse06_ev": 2.46}], "states_in_hse06": [{"charge": "+2", "unpaired_electrons": 0, "lowest_of_the_charges_tried_at_fermi_levels": "below 0.14 eV", "formation_energy_in_r2scan_ev": 6.2, "correction_included_in_hse06_ev": 1.32, "bonds_of_the_added_Bi": "O at 1.96, O at 1.97, O at 2.03, O at 2.21, O at 2.22, O at 2.27 Å", "other_minima": [{"uncorrected_energy_over_this_in_hse06_ev": 0.12, "unpaired_electrons": 0}, {"uncorrected_energy_over_this_in_hse06_ev": 0.22, "unpaired_electrons": 2, "carriers": "some trapped elsewhere in the film"}], "unpaired_electrons_tried_in_either_method": [0, 2], "starts": {"HSE06": 3, "r²SCAN": 19}, "largest_force_ev_per_angstrom": 0.036, "relaxed_positions_of_atoms_that_moved_over_0.15_angstrom": {"Al1": [9.84, 8.3, 6.96], "Al3": [9.21, 5.61, 5.79], "Al4": [0.78, 5.0, 7.92], "Al5": [5.69, 6.02, 3.3], "Al6": [1.83, 2.42, 6.66], "Al10": [8.54, 3.01, 4.92], "Al12": [8.65, 6.77, 2.75], "Al14": [3.16, 5.11, 10.26], "Al16": [2.14, 2.79, 1.14], "Al17": [3.67, 8.16, 3.55], "Al18": [0.59, 10.25, 8.41], "Al20": [0.94, 3.95, 4.01], "Al21": [7.14, 4.62, 1.15], "Al22": [7.07, 2.26, 7.91], "Al23": [0.84, 7.16, 4.3], "Al24": [3.22, 0.49, 7.85], "Al25": [1.97, 9.39, 5.87], "Al28": [8.14, 0.36, 6.39], "Al32": [8.44, 4.8, 9.06], "Al33": [4.94, 3.08, 2.81], "Al37": [0.48, 5.83, 0.26], "Al39": [7.3, 7.49, 7.7], "Al40": [2.86, 6.54, 6.39], "Al42": [4.24, 3.09, 8.91], "Al43": [2.83, 1.53, 3.75], "O44": [5.51, 4.34, 3.91], "O45": [2.09, 10.32, 4.41], "O48": [7.05, 6.02, 2.22], "O49": [10.05, 3.89, 5.07], "O50": [4.63, 10.12, 8.83], "O52": [3.24, 9.29, 2.28], "O54": [3.33, 2.26, 7.63], "O56": [3.97, 5.28, 5.97], "O65": [3.11, 3.33, 10.44], "O66": [8.1, 2.09, 6.3], "O67": [3.51, 9.6, 6.76], "O68": [8.44, 3.05, 8.8], "O69": [0.93, 8.17, 2.83], "O70": [9.48, 5.3, 7.69], "O71": [3.36, 3.69, 2.37], "O73": [9.74, 6.54, 1.38], "O74": [8.54, 7.22, 6.38], "O75": [6.78, 5.75, 7.85], "O76": [0.78, 3.19, 7.94], "O79": [1.28, 5.8, 6.47], "O81": [9.63, 10.05, 7.07], "O83": [9.61, 6.36, 4.18], "O85": [2.09, 5.34, 0.88], "O87": [8.11, 8.47, 2.83], "O89": [5.8, 3.2, 7.06], "O91": [1.73, 5.74, 9.23], "O92": [0.87, 8.51, 8.13], "O93": [2.06, 2.75, 4.89], "O95": [0.65, 2.24, 0.09], "O96": [2.14, 1.35, 2.15], "O98": [0.48, 8.39, 5.6], "O100": [2.73, 7.71, 5.0], "O101": [1.53, 0.68, 6.83], "O102": [5.73, 2.25, 9.3], "O107": [6.21, 6.75, 4.79], "O109": [4.07, 6.56, 2.84], "Bi110": [5.88, 4.88, 6.02]}}, {"charge": "+1", "unpaired_electrons": 1, "carriers": "on or beside the defect", "lowest_of_the_charges_tried_at_fermi_levels": "above 0.14 eV and below 0.29 eV", "formation_energy_in_r2scan_ev": 5.42, "correction_included_in_hse06_ev": 0.32, "bonds_of_the_added_Bi": "O at 2.01, O at 2.12, O at 2.19, O at 2.48 Å", "atoms_with_most_spin": [{"atom": "O44", "spin": 0.69, "from_the_added_atom_angstrom": 2.5, "bonds": "Al at 1.86, Al at 1.88, Bi at 2.48 Å"}, {"atom": "O48", "spin": 0.24, "from_the_added_atom_angstrom": 4.3, "bonds": "Al at 1.75, Al at 1.83, Al at 1.84 Å"}], "other_minima": [{"uncorrected_energy_over_this_in_hse06_ev": -0.31, "unpaired_electrons": 1, "carriers": "some trapped elsewhere in the film"}], "unpaired_electrons_tried_in_either_method": [1], "starts": {"HSE06": 2, "r²SCAN": 19}, "largest_force_ev_per_angstrom": 0.014, "relaxed_positions_of_atoms_that_moved_over_0.15_angstrom": {"Al3": [8.03, 6.14, 5.09], "Al5": [5.71, 6.87, 2.78], "Al9": [9.64, 3.35, 1.07], "Al12": [8.68, 6.84, 2.45], "Al16": [1.86, 2.92, 1.36], "Al17": [3.36, 8.32, 3.64], "Al21": [6.8, 4.58, 1.27], "Al31": [1.34, 9.99, 2.78], "Al33": [4.36, 2.44, 1.58], "Al43": [2.92, 1.37, 3.85], "O44": [5.78, 5.01, 2.79], "O45": [2.21, 10.01, 4.44], "O46": [4.52, 1.31, 3.05], "O47": [7.63, 4.42, 5.02], "O48": [7.16, 6.3, 1.8], "O52": [3.25, 9.36, 2.16], "O56": [4.68, 5.46, 5.75], "O58": [5.72, 8.33, 1.43], "O61": [0.51, 3.53, 2.39], "O64": [0.87, 7.68, 10.46], "O65": [3.2, 3.21, 11.0], "O69": [1.0, 8.14, 2.88], "O73": [9.9, 6.6, 1.26], "O80": [6.83, 10.01, 10.44], "O84": [8.24, 3.85, 1.98], "O85": [2.09, 5.2, 0.98], "O96": [2.06, 1.4, 2.3], "O98": [0.45, 7.88, 5.73], "O106": [4.5, 0.55, 0.46], "O107": [6.67, 7.02, 4.31], "O108": [6.02, 2.89, 1.33], "O109": [3.91, 6.79, 2.82], "Bi110": [5.52, 3.82, 4.95]}}, {"charge": "0", "unpaired_electrons": 0, "carriers": "on or beside the defect", "lowest_of_the_charges_tried_at_fermi_levels": "above 0.29 eV and below 4.89 eV", "formation_energy_in_r2scan_ev": 4.99, "bonds_of_the_added_Bi": "O at 2.00, O at 2.10, O at 2.17 Å", "unpaired_electrons_tried_in_either_method": [0, 2], "starts": {"HSE06": 1, "r²SCAN": 33}, "largest_force_ev_per_angstrom": 0.028, "relaxed_positions_of_atoms_that_moved_over_0.15_angstrom": {"Al3": [7.93, 6.14, 5.03], "Al5": [5.66, 6.6, 2.67], "Al9": [9.65, 3.37, 1.06], "Al12": [8.63, 6.83, 2.39], "Al16": [1.88, 2.81, 1.45], "Al17": [3.46, 8.41, 3.75], "Al21": [6.8, 4.54, 1.29], "Al33": [4.51, 3.14, 2.03], "Al36": [4.91, 10.27, 2.38], "Al41": [2.78, 5.55, 2.64], "O44": [5.39, 4.74, 2.57], "O45": [2.18, 9.96, 4.51], "O46": [4.46, 1.54, 3.06], "O47": [7.59, 4.41, 4.98], "O48": [7.16, 6.23, 1.77], "O52": [3.2, 9.41, 2.26], "O56": [4.72, 5.44, 5.85], "O58": [5.72, 8.25, 1.44], "O61": [0.53, 3.6, 2.31], "O62": [7.13, 4.99, 10.37], "O65": [3.29, 3.4, 11.3], "O71": [2.98, 3.79, 2.88], "O73": [9.89, 6.6, 1.23], "O74": [8.26, 7.25, 6.32], "O77": [4.42, 4.64, 9.02], "O80": [6.82, 9.95, 10.42], "O84": [8.25, 3.83, 2.0], "O89": [6.04, 3.18, 7.0], "O93": [2.35, 2.63, 5.01], "O96": [1.93, 1.38, 2.47], "O99": [5.04, 9.24, 3.98], "O107": [6.54, 6.98, 4.25], "O108": [6.06, 2.81, 1.26], "O109": [3.91, 6.86, 2.93], "Bi110": [5.51, 3.78, 5.06]}}, {"charge": "−1", "unpaired_electrons": 1, "carriers": "on or beside the defect", "lowest_of_the_charges_tried_at_fermi_levels": "above 4.89 eV", "formation_energy_in_r2scan_ev": 8.98, "correction_included_in_hse06_ev": -0.03, "bonds_of_the_added_Bi": "O at 2.10, O at 2.18 Å", "atoms_with_most_spin": [{"atom": "Bi110", "spin": 0.57}], "unpaired_electrons_tried_in_either_method": [1], "starts": {"HSE06": 1, "r²SCAN": 24}, "largest_force_ev_per_angstrom": 0.012, "relaxed_positions_of_atoms_that_moved_over_0.15_angstrom": {"Al3": [8.04, 6.11, 5.18], "Al5": [5.5, 6.03, 3.43], "Al6": [1.67, 2.71, 6.6], "Al9": [9.57, 3.39, 1.09], "Al16": [1.82, 2.78, 1.43], "Al17": [3.51, 8.33, 3.67], "Al20": [1.26, 3.71, 3.98], "Al21": [6.67, 4.57, 1.33], "Al33": [4.46, 2.96, 1.92], "Al40": [3.33, 6.11, 6.22], "O44": [5.22, 4.46, 2.62], "O45": [2.2, 9.9, 4.46], "O46": [4.46, 1.43, 2.96], "O47": [7.86, 4.42, 5.12], "O48": [6.85, 6.17, 2.13], "O49": [10.51, 3.3, 5.16], "O52": [3.2, 9.31, 2.2], "O56": [4.58, 5.32, 5.18], "O61": [0.44, 3.52, 2.36], "O62": [7.12, 5.13, 10.44], "O63": [3.43, 7.15, 7.78], "O65": [3.23, 3.36, 11.24], "O71": [2.87, 3.67, 2.8], "O77": [4.41, 4.65, 8.99], "O84": [8.16, 3.87, 2.0], "O89": [6.05, 3.3, 7.02], "O93": [2.36, 2.52, 4.94], "O96": [1.93, 1.3, 2.41], "O99": [5.07, 9.17, 3.96], "O108": [6.05, 2.78, 1.16], "O109": [3.94, 6.75, 2.9], "Bi110": [5.4, 3.31, 5.02]}}]}